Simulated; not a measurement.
{"formula": "KNaSi2O5", "space_group": "P2_1/c", "property": "band gap under pressure", "method": {"name": "r²SCAN, from cells of slightly less and more volume with the shape and atoms relaxed, at 0 K", "program": "dft", "known_error": "In our tests of r²SCAN on nine mostly stiff crystals without moments, the gap's dE/d ln V was on average 1.0 eV from the measured one and its dE/dP 7 meV per GPa, though a soft crystal's error per GPa can be many times that."}, "notes": ["The remaining notes are on the crystal's structure and ground state.", "The gap in r²SCAN is typically 20 to 30% too narrow, by our tests."], "structure": {"cell": {"a": 4.842, "b": 13.576, "c": 7.419, "beta": 91.31}, "sites": [["K", "4e", 0.2001, 0.2009, 0.2868], ["Na", "4e", 0.277, 0.5939, 0.9749], ["Si", "4e", 0.1951, 0.0488, 0.7824], ["Si", "4e", 0.2983, 0.6305, 0.5138], ["O", "4e", 0.1297, 0.5694, 0.6683], ["O", "4e", 0.2197, 0.7416, 0.4913], ["O", "4e", 0.2495, 0.0743, 0.5793], ["O", "4e", 0.2518, 0.5695, 0.3213], ["O", "4e", 0.3731, 0.1146, 0.9305]], "relaxed_in": "r²SCAN", "starting_structure": "a measured one from the Crystallography Open Database"}, "values": {"gap_slope_with_pressure_meV_per_GPa": 96.9, "gap_slope_with_log_volume_eV": -4.26, "least_direct_gap_slope_with_log_volume_eV": -4.26, "hydrostatic_bulk_modulus_GPa": 43.9}, "ground_state": {"method": "r²SCAN", "program": "dft", "energy_above_hull_meV_per_atom": 0, "band_gap_eV": 5.36, "magnetic_order": "none"}, "notes_on_the_results": {"notes": ["With 2% less and more volume (steps of 0.02 in ln V), and the shape and atoms relaxed, the pressure changes by +0.95 and −0.81 GPa, which is a bulk modulus of 43.9 GPa. Each 1% of volume changes a by 0.29%, b by 0.18% and c by 0.53%, and the angles too.", "The r²SCAN gap changes by +87 meV when squeezed and by −84 meV when stretched, so dE/d ln V is −4.26 eV and dE/dP is 96.9 meV per GPa.", "The gap stays direct, so the least direct gap has nearly the same slope."]}, "run_times": {"this_property": ["r²SCAN relaxation in a fixed cell, 9 runs (36 atoms, 80 k-points): from 22 s (2 steps) to 45 s (5 steps) on 16 vCPUs (AMD EPYC), summing to 5.4 min.", "r²SCAN single point with band energies, 3 runs (36 atoms, 20 k-points): from 12 s to 16 s (both of those: bands at 27 k-points) on 16 vCPUs (AMD EPYC), summing to 41 s.", "Together these used 97 vCPU-minutes."]}}